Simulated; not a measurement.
{"material": "amorphous Y₀.₈Ta₀.₂O₁.₀₃N₀.₄₄ on 4H-SiC", "family": "amorphous insulators on GaN and silicon carbide", "design": {"channel": "4H-SiC", "host": "Y", "guest": "Ta", "share": 0.2, "nitrogen": 0.3}, "what": "band alignment of amorphous Y₀.₈Ta₀.₂O₁.₀₃N₀.₄₄ on 4H-SiC(0001)", "method": "The line-up is the mean of 10 stacks in r²SCAN, and the insulator's edges are the median of 6 vibrating cells in dielectric-dependent PBE0. All were quenched with the learned potential PET-MAD. The channel's edges are HSE06's, with spin–orbit coupling. The code is our DFT code, but for the channel's lattice and spin–orbit shift and the permittivity, which are VASP's. The interfaces are abrupt, with no interlayer. A stack has a gap if r²SCAN gives it over 0.3 eV at its one k-point. The others are averaged in, and the barriers are unsound if they are the majority. The optical permittivity is from r²SCAN in VASP.", "check_against_measurements": {"summary": "Barriers for holes were compared with 18 photoemission values from three groups, mostly of simple oxides on GaN. A change of insulator within one group's values was 0.63 eV off, against 1.03 eV for predicting no change, but among the metal oxides alone it was hardly better than predicting no change. Barriers for electrons failed the same check (1.6 eV off, no better than no change), and oxynitrides, the interface's own dipole and the other properties are unchecked.", "properties": {"barrier for holes": {"bar": "missed, with an error in a change of 0.63 eV, where 0.5 was allowed and predicting no change gives 1.03", "least_change_taken_as_resolved": "0.65 eV"}}, "failed": {"barrier for electrons": "an error in a change of 1.63 eV, against a bar of 0.50 and 1.60 for predicting no change"}}, "known_limit": "Against 12 measured cases on GaN and SiC, ten of this method's conduction edges were within about 0.8 eV, as often high as low. MgO's was about 3 eV too low, and that of an oxide of Al and Ti 1.5 eV too high. So a change in the barrier for electrons between insulators was no better than predicting none.", "caveats": ["By our own rule, a cell is partly crystallised if its cations' strongest Bragg peak is over half a perfect crystal's. Glassy ones have 0.15 to 0.4 of it, and some lie between.", "The hybrid's gaps of these glasses can miss those of real films by about 2 eV either way. Silica's is 9.9 eV against a measured 8.9 (Afanas'ev and Stesmans, 2000), and MgO's barriers on GaN are 2.3 eV for holes and 0.1 for electrons, against a measured 1.2 and 2.8 (Supardan and colleagues, 2019)."], "percent_of_stacks_with_a_gap": 90.0, "channel_gap_ev": 3.137, "values": {"electron_barrier_ev": -0.083, "hole_barrier_ev": 1.175, "insulator_gap_ev": 4.228, "density_g_cm3": 5.762, "optical_permittivity": 4.536}, "standard_errors_of_sampling": {"electron_barrier_ev": 0.193, "hole_barrier_ev": 0.191, "insulator_gap_ev": 0.064, "density_g_cm3": 0.023, "optical_permittivity": 0.031}, "partly_crystallised_but_counted_with_the_rest": {"stacks": "0 of 10", "cells_of_the_glass": "0 of 6"}, "definitions": "The barrier for holes is the channel's valence edge less the insulator's, and that for electrons is the insulator's conduction edge less the channel's. By our own rule, the glass's valence edge passes over one filled level for every 20 anions, which in oxides usually puts it 0.2 to 0.7 eV under the highest, and with nitrogen can put it further. Its conduction edge passes over up to as many empty levels that are spread over fewer than ten atoms.", "run_times": ["r²SCAN and HSE06 on the channel's crystal in our DFT code (8 atoms): 8 s on 16 vCPUs (Intel Xeon).", "melt, quench and vibrations of the glass with PET-MAD, 6 runs (99 atoms): 2,468 to 2,972 s each on 4 vCPUs (AMD EPYC).", "r²SCAN relaxation of the glass in our DFT code, 6 runs (99 atoms): 147 to 1,969 s each on 16 vCPUs (AMD EPYC, Intel Xeon).", "levels of the glass in our DFT code, once with HSE06 and twice with dielectric-dependent PBE0, 6 runs (99 atoms): 269 to 788 s each on 16 vCPUs (Intel Xeon).", "melt and quench of the insulator on the channel with PET-MAD, 10 runs (275 atoms): 1,098 to 1,495 s each on 16 vCPUs (AMD EPYC).", "r²SCAN relaxation of the stack in our DFT code, 10 runs (371 atoms): 267 to 527 s each on 16 vCPUs (AMD EPYC, Intel Xeon)."]}